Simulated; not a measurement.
{"formula": "Na2Te2O5", "space_group": "C2/c", "property": "electric field gradients and quadrupole couplings", "method": {"name": "r²SCAN", "program": "dft", "known_error": "In our tests on 74 crystals, 83 quadrupole couplings of various elements lay typically 10% from the measured ones, and within 25% four times in five, though small ones can be far off."}, "notes": ["The gradients are for atoms at rest. Vzz is the tensor's principal value of largest size. A coupling is the size of eQVzz/h, for the isotope's tabulated quadrupole moment Q (Stone, IAEA, INDC(NDS)-0833, 2021). A site's number counts its element's sites in the structure's order.", "Spin–orbit coupling is left out, which can move the gradients at and beside Te. In our tests it moved some heavy elements' by next to nothing, and Bi's in Bi₂Se₃ by over half.", "The remaining notes are on the crystal's structure and ground state.", "The gap in r²SCAN is typically 20 to 30% too narrow, by our tests."], "caution": "Some of these results are doubtful; see the notes after them.", "structure": {"cell": {"a": 23.513, "b": 4.894, "c": 9.741, "beta": 102.63}, "sites": [["Na", "8f", 0.0511, 0.0174, 0.4111], ["Na", "8f", 0.1709, 0.0068, 0.706], ["Te", "8f", 0.06, 0.4954, 0.1779], ["Te", "8f", 0.1896, 0.4114, 0.4537], ["O", "8f", 0.046, 0.47, 0.861], ["O", "8f", 0.0523, 0.1194, 0.1549], ["O", "8f", 0.1459, 0.4958, 0.248], ["O", "8f", 0.1475, 0.0989, 0.4621], ["O", "8f", 0.2469, 0.252, 0.3654]], "relaxed_in": "r²SCAN", "starting_structure": "a measured one from the Crystallography Open Database"}, "values": {"sites": {"Na1": {"Vzz_1e21_V_per_m2": 0.94, "asymmetry": 0.89, "Vzz_axis": "at 90° to its shortest bond (to O)", "isotope": "23Na", "quadrupole_coupling_size_MHz": 2.38, "highest_NQR_line_MHz": 1.33}, "Na2": {"Vzz_1e21_V_per_m2": -0.9, "asymmetry": 0.59, "Vzz_axis": "at 20° to its shortest bond (to O)", "isotope": "23Na", "quadrupole_coupling_size_MHz": 2.25, "highest_NQR_line_MHz": 1.19}, "Te1": {"Vzz_1e21_V_per_m2": -51.0, "asymmetry": 0.58}, "Te2": {"Vzz_1e21_V_per_m2": -54.9, "asymmetry": 0.58}, "O1": {"Vzz_1e21_V_per_m2": 10.7, "asymmetry": 0.25, "isotope": "17O", "quadrupole_coupling_size_MHz": 6.6, "highest_NQR_line_MHz": 1.96}, "O2": {"Vzz_1e21_V_per_m2": 11.4, "asymmetry": 0.03, "isotope": "17O", "quadrupole_coupling_size_MHz": 7.06, "highest_NQR_line_MHz": 2.12}, "O3": {"Vzz_1e21_V_per_m2": 9.88, "asymmetry": 0.52, "isotope": "17O", "quadrupole_coupling_size_MHz": 6.11, "highest_NQR_line_MHz": 1.75}, "O4": {"Vzz_1e21_V_per_m2": 12.5, "asymmetry": 0.23, "isotope": "17O", "quadrupole_coupling_size_MHz": 7.73, "highest_NQR_line_MHz": 2.3}, "O5": {"Vzz_1e21_V_per_m2": 10.5, "asymmetry": 0.48, "isotope": "17O", "quadrupole_coupling_size_MHz": 6.51, "highest_NQR_line_MHz": 1.87}}}, "ground_state": {"method": "r²SCAN", "program": "dft", "energy_above_hull_meV_per_atom": 0, "magnetic_order": "none"}, "notes_on_the_results": {"notes": ["Where the asymmetry is near 1, Vzz's sign and axis say little."]}, "run_times": {"this_property": ["r²SCAN single point with electric field gradients (36 atoms, 80 k-points): 18 s on 16 vCPUs (AMD EPYC)."]}}